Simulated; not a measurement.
{"formula": "Sc3Hf5P8", "space_group": "R-3m", "property": "electric field gradients and quadrupole couplings", "method": {"name": "r²SCAN", "program": "dft", "known_error": "In our tests on 74 crystals, 83 quadrupole couplings of various elements lay typically 10% from the measured ones, and within 25% four times in five, though small ones can be far off."}, "notes": ["The gradients are for atoms at rest. Vzz is the tensor's principal value of largest size. A coupling is the size of eQVzz/h, for the isotope's tabulated quadrupole moment Q (Stone, IAEA, INDC(NDS)-0833, 2021). A site's number counts its element's sites in the structure's order.", "Spin–orbit coupling is left out, which can move the gradients at and beside Hf. In our tests it moved some heavy elements' by next to nothing, and Bi's in Bi₂Se₃ by over half."], "structure": {"cell": {"a": 7.421, "c": 18.223}, "sites": [["Sc", "9d", 0.5, 0, 0.5], ["Hf", "3a", 0, 0, 0], ["Hf", "3b", 0, 0, 0.5], ["Hf", "9e", 0.5, 0, 0], ["P", "6c", 0, 0, 0.2508], ["P", "18h", 0.1662, 0.8338, 0.5838]], "relaxed_in": "r²SCAN", "starting_structure": "a calculated one from the Alexandria database"}, "values": {"sites": {"Sc": {"Vzz_1e21_V_per_m2": -0.35, "asymmetry": 0.48, "Vzz_axis": "at 31° to its shortest bond (to P)", "isotope": "45Sc", "quadrupole_coupling_size_MHz": 1.84, "highest_NQR_line_MHz": 0.386}, "Hf1": {"Vzz_1e21_V_per_m2": -2.62, "asymmetry": 0.0, "isotope": "177Hf", "quadrupole_coupling_size_MHz": 213, "highest_NQR_line_MHz": 45.7}, "Hf2": {"Vzz_1e21_V_per_m2": 2.7, "asymmetry": 0.0, "isotope": "177Hf", "quadrupole_coupling_size_MHz": 220, "highest_NQR_line_MHz": 47.2}, "Hf3": {"Vzz_1e21_V_per_m2": -2.41, "asymmetry": 0.56, "isotope": "177Hf", "quadrupole_coupling_size_MHz": 197, "highest_NQR_line_MHz": 40.8}, "P1": {"Vzz_1e21_V_per_m2": -0.09, "asymmetry": 0.0}, "P2": {"Vzz_1e21_V_per_m2": 0.11, "asymmetry": 0.75}}}, "ground_state": {"method": "r²SCAN", "program": "dft", "energy_above_hull_meV_per_atom": 20, "magnetic_order": "none"}, "notes_on_the_results": {"notes": ["At Hf1, Hf2, Hf3, P1 and P2, a coarser mesh of k-points may change the gradient by up to a quarter, or by 0.04 × 10²¹ V/m² where it is small."]}, "run_times": {"this_property": ["r²SCAN single point with electric field gradients, 2 runs (16 atoms): 12 s (7×7×7 k-mesh) and 17 s (9×9×9 k-mesh) on 16 vCPUs (AMD EPYC)."]}}